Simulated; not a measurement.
{"step": "MoO2(CH3C(O)CC(CH3)O)(acac)* → MoO2(acac)* + CH3C(O)CC(CH3)O*", "abbreviations": {"acac": "acetylacetonate, C5H7O2"}, "face": "Mo(110)", "about": "Part of a network of reactions for the thermal atomic layer deposition of Mo on itself. The slab was cut from the crystal at rev-vdW-DF2's lattice (a = 3.149 Å), and is 6.7 Å thick, with its lowest 50% of atoms held. In rev-vdW-DF2's tests of this slab with Cl, CO and an adatom, a finer k-mesh than the energies' moved an energy of adsorption by up to 0.03 eV (1.5%), a wider cell (where the site was the same) by 0.02 eV (0.8%), and more held layers by 0.02 eV (0.9%), where the percentages are of those energies' mean size. ", "method": "Plane-wave PAW DFT in our DFT code. rev-vdW-DF2 made the structures and vibrations, from starts that learned potentials proposed, and r²SCAN+rVV10, optB88-vdW and RPBE are single points on those structures. optB88-vdW is close kin to rev-vdW-DF2, so their agreement shows little, and RPBE has no dispersion, so it binds large fragments too weakly. A star marks what is adsorbed. Each fragment is alone in its cell on a clean face, where a film that grows is crowded and rough. Energies are electronic, with no zero-point energy unless they say so. The slab is Mo100, with its lowest 50 atoms held, in a cell of 1.75 nm² by 25 Å, with a dipole correction. Its k-mesh is 2×2 shifted for structures and 3×3 for energies, which are extrapolated from a Gaussian smearing of 0.2 eV. Each energy had a search for lower electronic states. rev-vdW-DF2's also tested for a magnet, and the other methods have spin only where it found one. Wavenumbers are with the slab held still, so by the reduced mass the stretch of a bond to one of its atoms is too low, by up to about half where that atom is much the lighter. Reactants and products are each at their lowest found, and apart, from runs that aren't among those timed here. Atoms count as bonded within 1.22 times the sum of their covalent radii plus 0.1 Å, and hollows of different stacking aren't told apart.", "search": "The learned potential PET-MAD began 32 scans, and refined the lowest, which it also tried at 24 other places. Another learned potential climbed from 32 copies of the lowest tops. DFT tried 3 of the lowest paths, and a lower one may exist. Moves between sites and conformers are taken to be faster than the step. One calculator jumped between all these structures, which is the likely cause of any warning on its trajectory's energy.", "known_errors": ["Against 15 barriers of small molecules on Ru, Rh, Ir and NiAl, derived from measurements (three are those of functionals that match molecular beams, one of them RPBE), the mean absolute error was 0.41 eV (46% of the mean size) in rev-vdW-DF2, 0.50 (55%) in r²SCAN+rVV10, 0.35 (39%) in optB88-vdW and 0.16 (18%) in RPBE. On average rev-vdW-DF2 put the 7 from the gas 0.56 eV (77%) too low, the 5 splittings on the surface 0.29 eV (31%) too low and the 3 recombinations 0.28 eV (22%) too high. In rev-vdW-DF2, 29 differences between them of over 0.2 eV (0.87 on average) were 58% off, and 86% had the right sign. So rev-vdW-DF2 missed our pass mark (0.2 eV and 25%, with differences under 50% off and 85% right in sign). RPBE met it. Trends between faces are barely tested. No measured case had a halogen, a precursor or a large ligand, or was on Mo or a silicide.", "In all 26 whole reactions that were checked against tabulated enthalpies (of metal halides, carbonyls and RuO₄), all four methods put the way from the gaseous precursor to the film too far uphill, by a mean 1.6 to 1.9 eV a molecule (47% to 57% of the mean size). Their spread doesn't show this error, and how it's shared among the steps is unknown.", "A random 162 steps were searched again on PET-MAD alone, about three times as hard and from another seed. In rev-vdW-DF2 its top was over 0.1 eV lower (about 14% of a typical barrier) in 24, and that much higher in 11. Only 10 of the lower ones were converged saddles that lead to the products, and those were at most 0.5 eV lower.", "As a test of the program alone, VASP made r²SCAN+rVV10 single points on the same structures for 1099 steps of smaller fragments without spin. Its barriers differed from our DFT code's by a mean 0.004 eV (0.6% of their mean size), and by at most 0.03."], "outcome": "The top is a saddle that was converged on DFT's forces, with a negative curvature along its mode. DFT relaxations from its two sides gave the structures before and after it. Those could stop at 0.05 eV/Å, so either may be a shelf and no true minimum.", "top_above_the_reactants_eV": {"rev-vdW-DF2": 0.7, "r²SCAN+rVV10": 0.92, "optB88-vdW": 0.63, "RPBE": 0.24, "range": "0.68 eV, 109% of their mean size (0.29 eV without RPBE)"}, "reaction_energy_eV": {"rev-vdW-DF2": -0.93, "r²SCAN+rVV10": -0.88, "optB88-vdW": -0.82, "RPBE": -1.14, "range": "0.32 eV, 34% of their mean size (0.11 eV without RPBE)", "signs": "agree"}, "rates": {"about": "By transition-state theory, at kT/h over the highest in free energy of the top and the two sides, with no tunnelling, diffusion or count of equivalent paths. Where two fragments meet, a constant is per site, and is to be multiplied by both coverages. The adsorbate's atoms vibrate harmonically on a rigid slab, with imaginary modes and those under 50 cm⁻¹ raised to that, which understates the entropy of what is loosely bound.", "°C": [200, 300, 400], "forward": {"rev-vdW-DF2_zero_point_change_to_the_top_eV": -0.02, "rev-vdW-DF2_prefactor_over_the_top_at_300_°C_per_s": "2.2e+13", "log10_rate_constant_per_s": {"rev-vdW-DF2": [6.0, 7.3, 8.2], "r²SCAN+rVV10": [3.7, 5.4, 6.6], "optB88-vdW": [6.7, 7.9, 8.8], "RPBE": [10.9, 11.4, 11.7], "range": [7.2, 6.0, 5.1], "range_without_RPBE": [3.0, 2.5, 2.2]}}, "backward": {"rev-vdW-DF2_zero_point_change_to_the_top_eV": 0.01, "rev-vdW-DF2_prefactor_over_the_top_at_300_°C_per_s": "4.3e+13", "log10_rate_constant_per_s": {"rev-vdW-DF2": [-4.0, -0.9, 1.3], "r²SCAN+rVV10": [-5.7, -2.3, 0.1], "optB88-vdW": [-2.1, 0.7, 2.7], "RPBE": [-1.2, 1.4, 3.3], "range": [4.5, 3.7, 3.2], "range_without_RPBE": [3.6, 3.0, 2.6]}}}, "in_rev-vdW-DF2": {"apart": {"MoO2(CH3C(O)CC(CH3)O)(acac)*": "Mo to 4 Mo; C to 1 Mo (×2); O to 3 Mo (×3); C to 2 Mo (×3); O to 2 Mo (×2)", "MoO2(acac)*": "Mo to 4 Mo; H to 1 Mo (×2); C to 2 Mo (×2); O to 1 Mo (×2); C to 1 Mo (×2); O to 3 Mo (×2)", "CH3C(O)CC(CH3)O*": "C to 1 Mo (×2); O to 2 Mo (×2); C to 2 Mo"}, "along_the_path": {"before": {"eV_against_the_top_on_the_structures_mesh": -0.27, "parting_Mo1–O28_Å": 2.24, "bonded": "Mo to 4 Mo; C to 1 Mo (×3); C to 2 Mo; O to 2 Mo (×3); C to 3 Mo; O to 1 Mo; O to 3 Mo"}, "top": {"eV_against_the_top_on_the_structures_mesh": 0.0, "parting_Mo1–O28_Å": 3.18, "bonded": "Mo to 3 Mo; C to 1 Mo (×2); C to 2 Mo (×3); O to 2 Mo (×3); O to 1 Mo; O to 3 Mo"}, "after": {"eV_against_the_top_on_the_structures_mesh": -0.01, "parting_Mo1–O28_Å": 3.62, "bonded": "Mo to 3 Mo; C to 1 Mo (×2); C to 2 Mo (×3); O to 2 Mo (×3); O to 1 Mo; O to 3 Mo"}}, "at_the_top": {"bonds_to_the_slab_Å": {"Mo1–Mo(s)": [2.4, 2.73, 2.87], "C6–Mo(s)": [2.33], "C8–Mo(s)": [2.46, 2.49], "C10–Mo(s)": [2.27], "O15–Mo(s)": [2.11, 2.2], "C20–Mo(s)": [2.42, 2.68], "O21–Mo(s)": [2.04, 2.26], "C22–Mo(s)": [2.14, 2.36], "O28–Mo(s)": [2.15], "O29–Mo(s)": [2.07, 2.2, 2.24], "O30–Mo(s)": [2.08, 2.14]}, "own_bonds_Å": {"C2–C6": 1.52, "Mo1–O7": 1.93, "C6–O7": 1.39, "C6–C8": 1.48, "C8–C10": 1.46, "C10–C11": 1.51, "C10–O15": 1.4, "C16–C20": 1.51, "C20–O21": 1.43, "C20–C22": 1.45, "C22–C23": 1.4, "C23–C24": 1.5, "C23–O28": 1.3, "Mo1–O29": 1.98, "Mo1–O30": 2.02}, "bader_charge_e": -4.11, "bader_charges_e": {"Mo1": 1.29, "C2": 0.04, "C6": 0.36, "O7": -1.08, "C8": -0.24, "C10": 0.3, "C11": 0.03, "O15": -1.07, "C16": 0.03, "C20": 0.22, "O21": -1.05, "C22": -0.53, "C23": 0.7, "C24": 0.01, "O28": -1.14, "O29": -1.09, "O30": -1.08}, "work_function_eV": {"clean": 4.84, "with_it": 4.14}, "d_band_centre_of_the_bonded_atoms_when_clean_eV": -0.2, "largest_move_of_a_slab_atom_Å": 0.19, "wavenumbers_cm-1": "42i 59 70 88 96 109 111 119 125 166 173 182 187 191 205 213 221 232 238 242 250 266 269 279 291 332 341 348 355 371 379 421 449 459 473 517 518 540 545 556 567 602 626 760 761 804 816 874 923 943 981 989 995 1001 1003 1007 1046 1062 1110 1145 1205 1217 1309 1336 1337 1343 1344 1349 1400 1411 1414 1414 1416 1424 1425 1436 1441 2898 2900 2907 2940 2965 2974 2981 2996 3007 3009 3021 3047 3059", "structure_Å": "Mo1 0.00 0.00 2.02; C2 -3.61 -1.62 3.32; H3 -3.86 -0.55 3.30; H4 -3.37 -1.91 4.36; H5 -4.50 -2.18 3.00; C6 -2.41 -1.93 2.44; O7 -1.33 -1.14 2.81; C8 -2.24 -3.37 2.18; H9 -3.08 -3.94 2.60; C10 -1.03 -4.18 2.09; C11 -0.80 -5.21 3.17; H12 0.01 -5.90 2.89; H13 -1.71 -5.81 3.34; H14 -0.54 -4.71 4.12; O15 0.14 -3.51 1.71; C16 -6.10 2.29 3.16; H17 -7.18 2.14 2.98; H18 -5.92 3.36 3.34; H19 -5.85 1.72 4.08; C20 -5.26 1.80 2.01; O21 -5.40 0.40 1.74; C22 -3.86 2.13 1.78; C23 -2.83 2.36 2.69; C24 -2.95 2.26 4.18; H25 -1.96 2.16 4.64; H26 -3.59 1.42 4.48; H27 -3.41 3.18 4.58; O28 -1.65 2.70 2.23; O29 1.46 -1.17 1.37; O30 1.07 1.68 1.71; Mo(s) -0.11 -2.09 0.05; Mo(s) -1.11 0.43 -0.07; Mo(s) 1.82 0.56 0.06; Mo(s) -2.85 -2.11 0.15; Mo(s) -1.93 -4.65 0.06; Mo(s) 0.86 -4.66 0.09; Mo(s) -4.67 3.09 0.05; Mo(s) -6.53 0.50 0.04; Mo(s) -3.78 0.41 0.17; Mo(s) -1.92 3.06 0.13; Mo(s) 2.72 -2.11 0.03; Mo(s) 0.78 3.01 0.13"}}, "notes": ["Whatever has over nine atoms other than H is in a wider cell than the rest. Each energy is taken against its own cell's clean slab."], "run_times": ["a search for a fragment's poses with the learned potential PET-MAD (130 atoms): 1,585 s on 16 vCPUs (Intel Xeon).", "a search for a step's saddles with the learned potential PET-MAD (130 atoms): 2,456 s on 16 vCPUs (AMD EPYC).", "rev-vdW-DF2 search for a saddle and its ends in our DFT code, with the learned potential PET-MAD choosing the steps, 2 runs (130 atoms): 1,748 to 7,150 s each on 16 vCPUs (AMD EPYC, Intel Xeon).", "rev-vdW-DF2 relaxation of a slab in our DFT code (100 atoms): 112 s on 16 vCPUs (AMD EPYC).", "rev-vdW-DF2 single point on a slab in our DFT code, with a search for lower electronic states, 3 runs (100 to 130 atoms): 64 to 2,277 s each on 16 vCPUs (AMD EPYC, Intel Xeon).", "r²SCAN+rVV10 single point on a slab in our DFT code, with a search for lower electronic states, 2 runs (100 to 130 atoms): 253 to 1,840 s each on 16 vCPUs (AMD EPYC, Intel Xeon).", "optB88-vdW single point on a slab in our DFT code, with a search for lower electronic states, 2 runs (100 to 130 atoms): 78 to 104 s each on 16 vCPUs (AMD EPYC).", "RPBE single point on a slab in our DFT code, with a search for lower electronic states, 2 runs (100 to 130 atoms): 63 to 201 s each on 16 vCPUs (AMD EPYC, Intel Xeon).", "searches for saddles and their ends with a learned potential, and not DFT (130 atoms): 30 s on one shared H100.", "rev-vdW-DF2 force constants of an adsorbate by finite differences in our DFT code, 5 runs (130 atoms): 1,170 to 2,160 s each on 16 vCPUs (AMD EPYC, Intel Xeon)."]}